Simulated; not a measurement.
{"material": "amorphous Sn₅₀Zn₃₄Al₁₆ oxide", "family": "amorphous oxide semiconductors", "design": {"base": "Sn", "second": "Al", "second_percent": 16, "third": "Zn", "third_percent": 34, "fourth": null, "fourth_percent": 0}, "nominal_atomic_percent": {"Al": 6.2, "O": 61.24, "Sn": 19.38, "Zn": 13.18}, "method": "The learned potential PET-MAD-S 1.6 cooled 6 melts of about 98 atoms (starting temperature 3200 to 3800 K) at 69 to 83 K/ps, with its pressure corrected to DFT's, to 45% of their starting temperature, and then to 300 K in a few ps. r²SCAN+rVV10 then relaxed each glass's atoms and volume at 0 K. Springs kept the hot anions from pairing. So fast a quench leaves more disorder than a real glass has, and the composition may really crystallise or unmix. VASP then calculated the cells in r²SCAN+rVV10 at one k-point, without spin. A cell counts as relaxed if no force is over 0.15 eV/Å. A learned potential proposes how the ions follow a strain or a field, and directions in which it slides are pinned. That can leave one cell's modulus a fifth too high. The moduli are Voigt's averages, an upper bound. Neighbours are counted within 1.32 times the cation's usual distance to its three nearest anions, and their means are over the cations. The mean bond length averages each kind of bond's median. The formation energy is from the elements' crystals and molecules, whose runs had their own cutoff and k-meshes, with no correction. The electrons' responses are plain r²SCAN's. ε∞ is from our DFT code, by perturbation theory on a 3×3×3 mesh, with the cells as VASP had relaxed them. The ions' part of κ is VASP's, with Born charges from a finite field at one k-point. The spectrum is VASP's, of independent electrons on a 3×3×3 mesh, with the empty bands raised by HSE06's shift. Tauc's line is fitted where α is 30,000 to 200,000 per cm, and no gap is given where it ends well below the cells' lowest transitions. The index is at 633 nm, from our DFT code's ε∞, with that spectrum's dispersion.", "check_against_measurements": {"summary": "Against measurements on dense films and bulk glasses of oxides and oxynitrides, this method's mean error, and its root-mean-square error in a change, were: density 1% low and 5% (45 cases); Young's modulus 18% low and 21% (29 cases); index 1% high and 3% (34 cases); dielectric constant κ 3% low and 37% (76 cases); Tauc gap 13% low and 23% (31 cases, and 1 with no value). Over amorphous materials of all sorts, they were 1% high and 2% for 50 bond lengths, and 1% high and 13% for 53 coordination numbers. No formation energy or thermal conductivity was compared. Those cases had ε∞ from VASP's finite field at one k-point, so the index and κ with our DFT code's ε∞ haven't been compared with measurements.", "properties": {"density": {"bar": "met", "least_change_taken_as_resolved": "12%"}, "Young's modulus": {"bar": "missed, with an error in a change of 21% (23% among films), against a bar of 11% and 64% for predicting no change", "least_change_taken_as_resolved": "26%"}, "refractive index": {"bar": "missed, with an error in a change of 4.1% among films, against a bar of 3.5% and 19% for predicting no change", "least_change_taken_as_resolved": "7%"}, "dielectric constant κ": {"bar": "missed, with an error in a change of 37% (45% among films), against a bar of 15% and 90% for predicting no change", "least_change_taken_as_resolved": "57%"}, "mean bond length": {"bar": "missed, with an error in a change of 2.7% among films, against a bar of 2% and 22% for predicting no change", "least_change_taken_as_resolved": "4%"}, "mean coordination number": {"bar": "missed, with an error in a change of 13% (15% among films), against a bar of 10% and 69% for predicting no change", "least_change_taken_as_resolved": "17%"}}}, "density_g_per_cm3": {"mean": 5.912, "standard_error": 0.057, "cells": 6}, "youngs_modulus_gpa": {"mean": 120.313, "standard_error": 6.819, "cells": 6}, "refractive_index": {"mean": 2.045, "standard_error": 0.008, "cells": 4}, "static_dielectric_constant": {"mean": 14.209, "standard_error": 0.569, "cells": 4}, "mean_coordination": {"mean": 5.184, "standard_error": 0.044, "cells": 6}, "mean_bond_length_angstrom": {"mean": 2.012, "standard_error": 0.003, "cells": 6}, "formation_energy_ev_per_atom": {"mean": -1.92, "standard_error": 0.005, "cells": 6}, "reuss_lower_bound_on_youngs_modulus_gpa": 110.59, "neighbours": {"Al": {"O": {"number": 4.861, "median_distance_angstrom": 1.841}}, "O": {"Al": {"number": 0.486, "median_distance_angstrom": 1.841}, "Sn": {"number": 1.811, "median_distance_angstrom": 2.059}, "Zn": {"number": 0.986, "median_distance_angstrom": 2.011}}, "Sn": {"O": {"number": 5.719, "median_distance_angstrom": 2.059}}, "Zn": {"O": {"number": 4.551, "median_distance_angstrom": 2.011}}}, "notes_on_the_results": {"remarks": ["HSE06's highest filled and lowest empty levels at Γ, which may be a defect's, lie 2.56, 2.54, 2.24, 2.51 eV apart in the cells. It puts the six levels on each side of the gap 1.20 eV further apart, on average, than r²SCAN does.", "No Tauc gap is given, since the fitted line ends below the cells' lowest transitions.", "The cells' own indices are 2.063, 2.026, 2.054, 2.038, and those cells' mean density is 5.861 g/cm³."]}, "run_times": ["melt and quench on the learned potential PET-MAD-S 1.6, 6 runs (98 atoms): 2,135 to 5,301 s each on 16 vCPUs (AMD EPYC, Intel Xeon).", "r²SCAN response to a field in our DFT code, 4 runs (98 atoms): 25 to 30 s each on one H100."]}